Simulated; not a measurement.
{"material": "AuGa₂ on BeTe(001)", "family": "semiconductors under one contact", "design": {"semiconductor": "BeTe", "face": "(001)", "contact": "AuGa2"}, "name": "AuGa₂ on BeTe(001)", "semiconductor": "BeTe", "semiconductor_face": "(001)", "contact": "AuGa2", "contact_structure": "fluorite type", "contact_space_group": "Fm-3m", "spin": "none, so any magnetic order is left out", "terminating_element": null, "segregated_element": null, "method": "Periodic cells of alternating semiconductor and contact, each with two interfaces and its own orientation of the contact, which takes the strain. The learned potential PET-MAD chose each cell's endings and arrangement. Our DFT code then relaxed all but the semiconductor's middle in r²SCAN (PAW, 480 eV). A barrier joins r²SCAN's Fermi level to the bulk's HSE06 band edges through the electrostatic potential in that middle, with spin–orbit coupling in the valence edge. It and the interface energy are means of the cell's two interfaces. The interface energy is against the bulk semiconductor and the strained contact, whose strain energy is the learned potential's, at the chemical potentials given, which are in the middle of any range that is left free, and against the pure element for any added atoms. That with no reservoir has each cell at the potentials that favour it least, of those that the two crystals allow. A relaxation has settled once its forces are under 0.12 eV/Å and the next step promises under 0.03 eV, or once they are under 0.35 eV/Å and two steps have gained under 0.03 eV.", "check_against_measurements": {"summary": "The calculated electron barriers were compared with 84 published values, for cleanly laid metals and a few silicides on 16 semiconductors, and their difference between two semiconductors under one contact was 0.42 eV off (root mean square), or 0.38 eV without two partly finished cases. Diamond, SiC, GaN and ZnO were then set aside, as their barriers had been 0.6 to 1.2 eV off in separate checks of changing the contact, and on the other eleven it was 0.30 eV off, against 0.58 eV for predicting none, with barriers that were 0.16 eV too low on average, and nearly 0.4 eV on ZnS, ZnTe and CdTe. The difference between two contacts on one III–V crystal was worse than predicting none, and so was that between two nitrides or other such compounds on Si or Ge. On Ge, counting a later comparison, six of the seven contacts that were calculated under 0.35 eV measure 0.49 to 0.60. The ordered alloys, InAs, GaSb, AlSb, AlP, BP, BAs, BeTe, CdSe, the polar faces of CdS, compound contacts on any of these but Si and Ge, hole barriers, interface energies and the effect of changing the face are unchecked.", "properties": {"electron barrier": {"bar": "missed, with an error in a change of 0.42 eV, against a bar of 0.40 and 1.50 for predicting no change, once two partly finished cases are counted", "least_change_taken_as_resolved": "0.45 eV"}}, "failed": {"a barrier's change between two contacts on one III–V crystal": "an error in a change of 0.22 eV, against a bar of 0.40 and 0.17 for predicting no change", "a barrier's change between two nitrides or other such compounds on Si or Ge": "an error in a change of 0.36 eV, against a bar of 0.40 and 0.26 for predicting no change"}}, "notes": ["with one cell, the barrier is that of the arrangement found, and another search could give a different one", "every interface is clean and at 0 K; the search lets the outer 3 to 4 Å of each crystal mix, which for a reactive metal can take up most or all of the contact, as that may be only 11 Å thick", "the search is short and can miss the lowest arrangement, and the barriers have no image lowering or band bending", "the k-mesh is shifted to leave out the zone's centre, so states at a band's very edge aren't sampled; a negative barrier means that the Fermi level lies in the band, and its size is rough", "VASP supplied the band edges' small steps from the k-mesh to the true extrema, and the spin–orbit shift"], "caution": "Some of these results are doubtful; see the notes after them.", "electron_barrier_eV": 1.52, "hole_barrier_eV": 0.89, "hse06_band_gap_eV": 2.41, "interface_energy_J_per_m2": 0.51, "interface_energy_with_no_reservoir_J_per_m2": 0.78, "values_are": "means over the cells", "cells_without_a_result": 0, "barrier_standard_error_eV": 0.14, "barrier_standard_error_is": "from the 0.14 eV by which such a contact's cells usually scatter", "chemical_potentials_against_the_elements_eV": {"Be": -0.47, "Te": -0.47, "Au": -0.34, "Ga": -0.17}, "cells": [{"contact_face": "(100)", "contact_strains_percent": [3.8, 3.8], "area_angstrom2": 80.1, "formula": "Au16Be40Ga34Te45", "electron_barrier_eV": 1.52, "hole_barrier_eV": 0.89, "interface_energy_J_per_m2": 0.51, "k_mesh": [4, 4, 1], "largest_force_eV_per_angstrom": 0.089, "relaxation_settled": true, "thickest_mixed_layer_angstrom": 0.0, "contact_atoms": 50, "contact_atoms_over_3.6_angstrom_from_the_semiconductors": 40, "structure_from_the_learned_potential": {"lattice_angstrom": [[4.002, 8.005, 0.0], [-8.005, 4.002, 0.0], [2.989, -2.997, 37.194]], "species": ["Ga", "Ga", "Ga", "Ga", "Ga", "Ga", "Ga", "Ga", "Au", "Au", "Au", "Au", "Ga", "Ga", "Ga", "Ga", "Ga", "Te", "Te", "Te", "Te", "Te", "Be", "Be", "Be", "Be", "Be", "Te", "Te", "Te", "Te", "Te", "Be", "Be", "Be", "Be", "Be", "Te", "Te", "Te", "Te", "Te", "Be", "Be", "Be", "Be", "Be", "Te", "Te", "Te", "Te", "Te", "Be", "Be", "Be", "Be", "Be", "Te", "Te", "Te", "Te", "Te", "Be", "Be", "Be", "Be", "Be", "Te", "Te", "Te", "Te", "Te", "Be", "Be", "Be", "Be", "Be", "Te", "Te", "Te", "Te", "Te", "Be", "Be", "Be", "Be", "Be", "Te", "Te", "Te", "Te", "Te", "Be", "Be", "Be", "Be", "Be", "Te", "Te", "Te", "Te", "Te", "Ga", "Ga", "Ga", "Ga", "Ga", "Au", "Au", "Au", "Au", "Ga", "Ga", "Ga", "Ga", "Ga", "Ga", "Ga", "Ga", "Au", "Au", "Au", "Au", "Ga", "Ga", "Ga", "Ga", "Ga", "Ga", "Ga", "Ga", "Au", "Au", "Au", "Au"], "cartesian_positions_angstrom": [[-0.545, 7.894, -15.83], [-3.447, 4.11, -15.841], [-1.946, 1.497, -15.769], [-2.06, 10.534, -15.761], [0.685, 2.299, -15.683], [-4.679, 9.714, -15.671], [-4.334, 6.712, -15.602], [0.351, 5.301, -15.605], [1.735, 7.328, -14.523], [-5.726, 4.699, -14.515], [-1.308, 3.657, -14.491], [-2.681, 8.366, -14.484], [4.004, 8.013, -13.371], [-0.428, 8.007, -13.123], [-3.565, 4.008, -13.132], [-4.721, 7.976, -12.964], [0.72, 4.03, -12.963], [0.003, 10.011, -11.352], [-3.995, 10.056, -11.338], [-0.001, 1.959, -11.329], [-3.994, 5.961, -11.286], [0.001, 6.042, -11.28], [-2.012, 10.003, -9.932], [-1.989, 2.001, -9.929], [-6.025, 5.924, -9.904], [2.032, 6.091, -9.903], [-2.0, 6.008, -9.859], [1.99, 4.007, -8.564], [-1.987, 3.986, -8.514], [-2.017, 8.025, -8.503], [-5.992, 3.958, -8.495], [2.005, 8.048, -8.483], [0.017, 4.004, -7.075], [-4.035, 8.011, -7.082], [-3.989, 4.001, -7.074], [-0.01, 8.015, -7.076], [0.01, 0.001, -7.074], [0.002, 10.008, -5.667], [-4.0, 5.997, -5.669], [-4.002, 10.02, -5.668], [0.003, 1.987, -5.667], [0.004, 6.021, -5.669], [2.001, 6.004, -4.245], [-2.001, 2.001, -4.245], [-2.001, 6.004, -4.245], [-2.001, 10.006, -4.245], [-6.004, 6.004, -4.245], [2.001, 8.005, -2.83], [-2.001, 4.002, -2.83], [-2.001, 8.005, -2.83], [-6.004, 4.002, -2.83], [-6.004, 8.005, -2.83], [-4.002, 8.005, -1.415], [0.0, 0.0, -1.415], [0.0, 4.002, -1.415], [0.0, 8.005, -1.415], [-4.002, 4.002, -1.415], [-4.002, 10.006, 0.0], [0.0, 2.001, 0.0], [0.0, 6.004, 0.0], [0.0, 10.006, 0.0], [-4.002, 6.004, 0.0], [-2.001, 6.004, 1.415], [-2.001, 10.006, 1.415], [-6.004, 6.004, 1.415], [2.001, 6.004, 1.415], [-2.001, 2.001, 1.415], [-2.001, 8.005, 2.83], [-6.004, 4.002, 2.83], [-6.004, 8.005, 2.83], [2.001, 8.005, 2.83], [-2.001, 4.002, 2.83], [0.0, 4.002, 4.245], [0.0, 8.005, 4.245], [-4.002, 4.002, 4.245], [-4.002, 8.005, 4.245], [4.002, 8.005, 4.245], [-0.007, 6.001, 5.664], [0.019, 10.007, 5.664], [-3.99, 6.002, 5.669], [-4.017, 10.006, 5.669], [-0.012, 1.997, 5.668], [-2.0, 1.996, 7.076], [1.989, 5.993, 7.074], [-1.998, 6.022, 7.083], [-6.006, 5.98, 7.081], [-1.998, 10.033, 7.072], [-1.963, 4.004, 8.483], [1.968, 7.996, 8.492], [1.979, 3.99, 8.507], [-1.988, 8.029, 8.512], [-6.009, 3.998, 8.56], [-4.008, 8.002, 9.86], [3.92, 8.033, 9.909], [-3.924, 3.976, 9.902], [-0.006, 3.996, 9.929], [-0.0, 8.012, 9.929], [-4.046, 9.999, 11.277], [-3.965, 6.005, 11.283], [-0.062, 2.01, 11.333], [-3.958, 1.993, 11.328], [-0.002, 6.001, 11.354], [-5.985, 5.284, 12.949], [-2.039, 10.724, 12.963], [2.0, 5.559, 13.12], [-2.007, 6.436, 13.13], [-2.008, 1.996, 13.367], [-1.641, 8.69, 14.487], [-6.373, 7.312, 14.474], [2.683, 7.724, 14.507], [-2.694, 4.271, 14.511], [-4.714, 5.67, 15.593], [-3.303, 10.341, 15.602], [0.281, 1.316, 15.663], [-4.301, 2.687, 15.688], [0.516, 8.062, 15.763], [-0.53, 3.935, 15.759], [2.101, 5.444, 15.826], [-2.131, 6.559, 15.839], [-5.998, 4.014, 17.184], [-2.019, 2.024, 17.122], [-4.015, 7.99, 17.032], [-0.025, 5.994, 17.298], [-5.022, 6.038, 18.596], [0.018, 1.072, 18.524], [-1.002, 3.95, 18.673], [-4.024, 2.998, 18.602], [-2.987, 9.969, 18.52], [2.009, 4.914, 18.595], [0.951, 8.076, 18.596], [-2.043, 7.056, 18.669], [-1.025, 9.037, 20.089], [2.993, 7.013, 19.878], [-3.018, 5.01, 19.997], [1.003, 2.984, 20.178]]}, "structure_relaxed_in_r2scan": {"lattice_angstrom": [[4.002, 8.005, 0.0], [-8.005, 4.002, 0.0], [2.978, -2.975, 37.177]], "species": ["Ga", "Ga", "Ga", "Ga", "Ga", "Ga", "Ga", "Ga", "Au", "Au", "Au", "Au", "Ga", "Ga", "Ga", "Ga", "Ga", "Te", "Te", "Te", "Te", "Te", "Be", "Be", "Be", "Be", "Be", "Te", "Te", "Te", "Te", "Te", "Be", "Be", "Be", "Be", "Be", "Te", "Te", "Te", "Te", "Te", "Be", "Be", "Be", "Be", "Be", "Te", "Te", "Te", "Te", "Te", "Be", "Be", "Be", "Be", "Be", "Te", "Te", "Te", "Te", "Te", "Be", "Be", "Be", "Be", "Be", "Te", "Te", "Te", "Te", "Te", "Be", "Be", "Be", "Be", "Be", "Te", "Te", "Te", "Te", "Te", "Be", "Be", "Be", "Be", "Be", "Te", "Te", "Te", "Te", "Te", "Be", "Be", "Be", "Be", "Be", "Te", "Te", "Te", "Te", "Te", "Ga", "Ga", "Ga", "Ga", "Ga", "Au", "Au", "Au", "Au", "Ga", "Ga", "Ga", "Ga", "Ga", "Ga", "Ga", "Ga", "Au", "Au", "Au", "Au", "Ga", "Ga", "Ga", "Ga", "Ga", "Ga", "Ga", "Ga", "Au", "Au", "Au", "Au"], "cartesian_positions_angstrom": [[-0.527, 7.894, -15.799], [-3.501, 4.058, -15.817], [-1.9, 1.509, -15.789], [-2.101, 10.518, -15.774], [0.657, 2.32, -15.658], [-4.658, 9.699, -15.644], [-4.351, 6.675, -15.615], [0.397, 5.326, -15.61], [1.754, 7.347, -14.509], [-5.748, 4.694, -14.509], [-1.312, 3.737, -14.5], [-2.698, 8.314, -14.48], [4.003, 8.014, -13.375], [-0.466, 7.981, -13.137], [-3.542, 4.043, -13.133], [-4.731, 8.006, -12.95], [0.726, 3.985, -12.954], [-0.003, 10.007, -11.384], [-4.015, 10.072, -11.313], [0.022, 1.936, -11.302], [-4.004, 5.981, -11.281], [0.002, 6.032, -11.296], [-2.008, 10.002, -9.933], [-1.994, 2.006, -9.936], [-6.015, 5.922, -9.885], [2.017, 6.088, -9.896], [-1.997, 6.01, -9.888], [2.002, 4.006, -8.529], [-2.01, 3.999, -8.498], [-1.99, 8.013, -8.492], [-6.004, 3.964, -8.46], [2.003, 8.043, -8.464], [0.01, 4.0, -7.095], [-4.011, 8.011, -7.093], [-3.999, 3.996, -7.066], [-0.0, 8.014, -7.065], [-0.0, 0.0, -7.058], [0.001, 10.008, -5.648], [-4.003, 6.009, -5.667], [-4.007, 10.001, -5.657], [0.005, 2.008, -5.658], [0.0, 6.001, -5.667], [2.001, 6.004, -4.245], [-2.001, 2.001, -4.245], [-2.001, 6.004, -4.245], [-2.001, 10.006, -4.245], [-6.004, 6.004, -4.245], [2.001, 8.005, -2.83], [-2.001, 4.002, -2.83], [-2.001, 8.005, -2.83], [-6.004, 4.002, -2.83], [-6.004, 8.005, -2.83], [-4.002, 8.005, -1.415], [0.0, 0.0, -1.415], [0.0, 4.002, -1.415], [0.0, 8.005, -1.415], [-4.002, 4.002, -1.415], [-4.002, 10.006, 0.0], [0.0, 2.001, 0.0], [0.0, 6.004, 0.0], [0.0, 10.006, 0.0], [-4.002, 6.004, 0.0], [-2.001, 6.004, 1.415], [-2.001, 10.006, 1.415], [-6.004, 6.004, 1.415], [2.001, 6.004, 1.415], [-2.001, 2.001, 1.415], [-2.001, 8.005, 2.83], [-6.004, 4.002, 2.83], [-6.004, 8.005, 2.83], [2.001, 8.005, 2.83], [-2.001, 4.002, 2.83], [0.0, 4.002, 4.245], [0.0, 8.005, 4.245], [-4.002, 4.002, 4.245], [-4.002, 8.005, 4.245], [4.002, 8.005, 4.245], [-0.002, 6.004, 5.648], [-0.006, 10.01, 5.657], [-4.008, 6.003, 5.666], [-4.0, 10.006, 5.666], [0.005, 1.995, 5.657], [-2.001, 1.998, 7.056], [1.99, 6.002, 7.064], [-1.997, 6.003, 7.066], [-6.009, 5.992, 7.093], [-1.998, 10.015, 7.092], [-1.967, 3.995, 8.46], [1.96, 8.005, 8.464], [1.991, 4.013, 8.488], [-1.996, 7.995, 8.492], [-6.008, 3.999, 8.529], [-4.007, 8.008, 9.876], [3.917, 8.016, 9.893], [-3.924, 3.975, 9.889], [0.002, 3.993, 9.928], [-0.008, 8.011, 9.937], [-4.03, 10.004, 11.292], [-3.964, 6.0, 11.254], [-0.066, 1.988, 11.307], [-3.953, 2.009, 11.324], [-0.002, 5.997, 11.377], [-5.981, 5.306, 12.925], [-2.015, 10.763, 12.975], [2.027, 5.527, 13.126], [-2.037, 6.435, 13.135], [-2.002, 1.996, 13.379], [-1.656, 8.692, 14.48], [-6.36, 7.316, 14.44], [2.681, 7.736, 14.505], [-2.692, 4.256, 14.51], [-4.706, 5.677, 15.603], [-3.32, 10.337, 15.619], [0.284, 1.357, 15.644], [-4.308, 2.666, 15.668], [0.526, 8.1, 15.801], [-0.525, 3.893, 15.793], [2.088, 5.473, 15.802], [-2.119, 6.533, 15.819], [-6.006, 4.025, 17.179], [-2.001, 2.02, 17.176], [-4.033, 7.985, 16.983], [-0.018, 5.977, 17.284], [-5.044, 6.048, 18.586], [0.031, 1.076, 18.573], [-0.974, 3.944, 18.7], [-4.012, 2.998, 18.593], [-2.981, 9.945, 18.492], [2.01, 4.88, 18.585], [0.918, 8.09, 18.603], [-2.045, 7.077, 18.615], [-1.054, 9.057, 20.064], [2.974, 6.993, 19.864], [-3.018, 5.029, 19.963], [1.012, 2.972, 20.288]]}}], "notes_on_the_results": {"notes": ["in cell 1 the two interfaces together are rich in the semiconductor's anions, as the search could choose among a face's endings and add atoms; a real contact with fewer to draw on could have another barrier", "the search could add or remove atoms at the chemical potentials given, as if from a reservoir, and the interface energy includes what that gained; had the two crystals been their only source, with pure elements left over, the same cells would give 0.78 J/m², or less if those elements reacted in turn"]}, "run_times": ["structure search with the learned potential PET-MAD (135 atoms): 466 s on 16 vCPUs (Intel Xeon).", "r²SCAN relaxation in our DFT code (135 atoms): 146 s on 16 vCPUs (AMD EPYC).", "r²SCAN single point in our DFT code (135 atoms): 1,256 s on 16 vCPUs (AMD EPYC)."]}